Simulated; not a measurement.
{"material": "Lu on BAs(001)", "family": "semiconductors under one contact", "design": {"semiconductor": "BAs", "face": "(001)", "contact": "Lu"}, "name": "Lu on BAs(001)", "semiconductor": "BAs", "semiconductor_face": "(001)", "contact": "Lu", "contact_structure": "hcp", "contact_space_group": "P6_3/mmc", "spin": "none, so any magnetic order is left out", "terminating_element": null, "segregated_element": null, "method": "Periodic cells of alternating semiconductor and contact, each with two interfaces and its own orientation of the contact, which takes the strain. The learned potential PET-MAD chose each cell's endings and arrangement. Our DFT code then relaxed all but the semiconductor's middle in r²SCAN (PAW, 480 eV). A barrier joins r²SCAN's Fermi level to the bulk's HSE06 band edges through the electrostatic potential in that middle, with spin–orbit coupling in the valence edge. It and the interface energy are means of the cell's two interfaces. The interface energy is against the bulk semiconductor and the strained contact, whose strain energy is the learned potential's, at the chemical potentials given, which are in the middle of any range that is left free, and against the pure element for any added atoms. That with no reservoir has each cell at the potentials that favour it least, of those that the two crystals allow. A relaxation has settled once its forces are under 0.12 eV/Å and the next step promises under 0.03 eV, or once they are under 0.35 eV/Å and two steps have gained under 0.03 eV.", "check_against_measurements": {"summary": "The calculated electron barriers were compared with 84 published values, for cleanly laid metals and a few silicides on 16 semiconductors, and their difference between two semiconductors under one contact was 0.42 eV off (root mean square), or 0.38 eV without two partly finished cases. Diamond, SiC, GaN and ZnO were then set aside, as their barriers had been 0.6 to 1.2 eV off in separate checks of changing the contact, and on the other eleven it was 0.30 eV off, against 0.58 eV for predicting none, with barriers that were 0.16 eV too low on average, and nearly 0.4 eV on ZnS, ZnTe and CdTe. The difference between two contacts on one III–V crystal was worse than predicting none, and so was that between two nitrides or other such compounds on Si or Ge. On Ge, counting a later comparison, six of the seven contacts that were calculated under 0.35 eV measure 0.49 to 0.60. The ordered alloys, InAs, GaSb, AlSb, AlP, BP, BAs, BeTe, CdSe, the polar faces of CdS, compound contacts on any of these but Si and Ge, hole barriers, interface energies and the effect of changing the face are unchecked.", "properties": {"electron barrier": {"bar": "missed, with an error in a change of 0.42 eV, against a bar of 0.40 and 1.50 for predicting no change, once two partly finished cases are counted", "least_change_taken_as_resolved": "0.45 eV"}}, "failed": {"a barrier's change between two contacts on one III–V crystal": "an error in a change of 0.22 eV, against a bar of 0.40 and 0.17 for predicting no change", "a barrier's change between two nitrides or other such compounds on Si or Ge": "an error in a change of 0.36 eV, against a bar of 0.40 and 0.26 for predicting no change"}}, "known_limit": "Where our DFT code holds a lanthanide's 4f shell in the core, it uses pslibrary's PAW files with an added f projector. That projector was set by agreement with VASP, so a repeat in VASP isn't wholly independent.", "notes": ["arsenic's chemical potential is against its layers as r²SCAN relaxed them, which lie much further apart than in grey arsenic", "the 4f electrons of Lu are held in the core, as for a trivalent atom", "every interface is clean and at 0 K; the search lets the outer 3 to 4 Å of each crystal mix, which for a reactive metal can take up most or all of the contact, as that may be only 11 Å thick", "the search is short and can miss the lowest arrangement, and the barriers have no image lowering or band bending", "the k-mesh is shifted to leave out the zone's centre, so states at a band's very edge aren't sampled; a negative barrier means that the Fermi level lies in the band, and its size is rough", "VASP supplied the band edges' small steps from the k-mesh to the true extrema, and the spin–orbit shift"], "caution": "Some of these results are doubtful; see the notes after them.", "electron_barrier_eV": 0.94, "hole_barrier_eV": 0.82, "hse06_band_gap_eV": 1.76, "interface_energy_J_per_m2": -1.83, "interface_energy_with_no_reservoir_J_per_m2": -1.72, "values_are": "means over the cells", "cells_without_a_result": 0, "barrier_standard_error_eV": 0.14, "barrier_standard_error_is": "from the 0.14 eV by which such a contact's cells usually scatter", "chemical_potentials_against_the_elements_eV": {"B": -0.1, "As": -0.1, "Lu": 0.0}, "cells": [{"contact_face": "(10-11)", "contact_strains_percent": [4.9, -0.9], "area_angstrom2": 68.7, "formula": "As69B60Lu34", "electron_barrier_eV": 0.94, "hole_barrier_eV": 0.82, "interface_energy_J_per_m2": -1.83, "rough_electron_barriers_at_the_semiconductors_upper_and_lower_faces_from_the_field_in_its_middle_eV": [1.05, 0.82], "k_mesh": [4, 4, 1], "largest_force_eV_per_angstrom": 0.067, "relaxation_settled": true, "thickest_mixed_layer_angstrom": 3.4, "contact_atoms": 34, "contact_atoms_over_3.6_angstrom_from_the_semiconductors": 9, "structure_from_the_learned_potential": {"lattice_angstrom": [[-6.769, 0.0, 0.0], [-3.384, -10.154, 0.0], [0.497, 0.042, 40.576]], "species": ["Lu", "Lu", "Lu", "Lu", "Lu", "Lu", "As", "As", "Lu", "Lu", "Lu", "Lu", "Lu", "As", "As", "As", "As", "As", "As", "B", "B", "B", "B", "B", "B", "As", "As", "As", "As", "As", "As", "B", "B", "B", "B", "B", "B", "As", "As", "As", "As", "As", "As", "B", "B", "B", "B", "B", "B", "As", "As", "As", "As", "As", "As", "B", "B", "B", "B", "B", "B", "As", "As", "As", "As", "As", "As", "B", "B", "B", "B", "B", "B", "As", "As", "As", "As", "As", "As", "B", "B", "B", "B", "B", "B", "As", "As", "As", "As", "As", "As", "B", "B", "B", "B", "B", "B", "As", "As", "As", "As", "As", "As", "B", "B", "B", "B", "B", "B", "As", "As", "As", "As", "As", "As", "B", "B", "B", "B", "B", "B", "As", "As", "As", "As", "As", "As", "B", "B", "B", "B", "B", "B", "As", "As", "Lu", "As", "Lu", "Lu", "Lu", "Lu", "As", "As", "As", "As", "Lu", "Lu", "Lu", "Lu", "Lu", "Lu", "Lu", "Lu", "Lu", "Lu", "Lu", "Lu", "Lu", "Lu", "Lu", "Lu", "Lu", "Lu"], "cartesian_positions_angstrom": [[-4.542, -4.081, -16.379], [-3.156, -7.132, -16.215], [-5.626, -0.852, -15.99], [-7.884, -3.775, -15.827], [-5.446, -9.834, -15.701], [-6.338, -6.612, -15.612], [-7.976, -8.674, -15.026], [-3.264, -2.16, -14.911], [-7.75, -1.741, -13.429], [-3.345, -4.689, -13.196], [-3.358, -8.646, -13.069], [-6.779, -4.89, -12.63], [-6.708, -8.679, -12.567], [-4.97, -6.675, -11.514], [-8.525, -6.815, -11.494], [-5.123, -0.36, -11.376], [-5.078, -3.012, -11.384], [-1.613, -0.16, -11.293], [-1.765, -3.265, -11.297], [-6.753, -6.762, -10.28], [-3.383, -0.051, -10.174], [-3.37, -6.765, -10.172], [-6.78, -3.351, -10.159], [-3.426, -3.337, -10.111], [-6.736, -0.034, -10.089], [-6.768, -8.461, -9.035], [-6.757, -5.08, -9.015], [-3.4, -5.068, -8.981], [-3.366, -8.456, -8.976], [-3.38, -1.678, -8.889], [-6.776, -1.705, -8.88], [-5.074, -8.465, -7.806], [-1.69, -5.069, -7.806], [-8.45, -8.445, -7.797], [-5.081, -5.089, -7.79], [-1.693, -1.691, -7.722], [-5.078, -1.692, -7.728], [-8.452, -6.759, -6.597], [-5.084, -6.777, -6.595], [-1.69, -3.396, -6.57], [-5.081, -10.138, -6.57], [-8.457, -10.135, -6.572], [-5.075, -3.4, -6.569], [-6.769, -6.766, -5.388], [-6.768, -3.39, -5.376], [-3.384, -6.77, -5.398], [-3.383, -3.399, -5.376], [-3.385, 0.01, -5.374], [-6.768, 0.016, -5.38], [-6.768, -5.078, -4.185], [-6.768, -1.687, -4.191], [-3.384, -5.084, -4.187], [-3.384, -1.694, -4.19], [-6.77, -8.454, -4.185], [-3.384, -8.453, -4.188], [-5.077, -8.461, -2.992], [-5.077, -5.077, -2.992], [-8.461, -8.461, -2.992], [-8.461, -5.077, -2.992], [-1.692, -1.692, -2.992], [-5.077, -1.692, -2.992], [-5.077, -6.769, -1.795], [-5.077, -3.384, -1.795], [-8.461, -6.769, -1.795], [-1.692, -3.384, -1.795], [-5.077, -10.154, -1.795], [-8.461, -10.154, -1.795], [-6.769, 0.0, -0.598], [-3.384, -6.769, -0.598], [-3.384, 0.0, -0.598], [-6.769, -6.769, -0.598], [-6.769, -3.384, -0.598], [-3.384, -3.384, -0.598], [-3.384, -8.461, 0.598], [-3.384, -5.077, 0.598], [-6.769, -8.461, 0.598], [-6.769, -5.077, 0.598], [-6.769, -1.692, 0.598], [-3.384, -1.692, 0.598], [-5.077, -1.692, 1.795], [-8.461, -8.461, 1.795], [-1.692, -1.692, 1.795], [-5.077, -8.461, 1.795], [-5.077, -5.077, 1.795], [-8.461, -5.077, 1.795], [-5.077, 0.0, 2.992], [-8.461, -6.769, 2.992], [-1.692, 0.0, 2.992], [-5.077, -6.769, 2.992], [-5.077, -3.384, 2.992], [-1.692, -3.384, 2.992], [-3.383, -3.386, 4.191], [-3.384, 0.009, 4.182], [-6.772, -3.384, 4.191], [-6.771, 0.008, 4.182], [-3.382, -6.786, 4.19], [-6.772, -6.782, 4.189], [-3.38, -1.669, 5.369], [-6.774, -8.471, 5.406], [-6.772, -1.668, 5.371], [-3.383, -8.474, 5.409], [-3.381, -5.098, 5.372], [-6.774, -5.093, 5.373], [-5.075, -1.658, 6.547], [-5.078, -5.096, 6.548], [-1.693, -1.663, 6.567], [-8.463, -5.099, 6.573], [-5.081, -8.469, 6.608], [-8.462, -8.484, 6.628], [-5.067, -3.364, 7.651], [-1.693, -3.371, 7.707], [-5.085, -6.771, 7.794], [-8.459, -6.789, 7.813], [-5.09, -10.149, 7.829], [-5.072, -0.031, 7.858], [-6.72, -3.397, 8.815], [-3.422, -3.38, 8.835], [-3.399, -6.749, 8.992], [-6.763, -6.783, 9.018], [-0.028, -0.031, 9.053], [-3.366, -0.035, 9.092], [-6.74, -4.998, 10.06], [-3.398, -4.973, 10.078], [-6.792, -1.831, 10.157], [-3.386, -1.826, 10.202], [-3.409, -8.453, 10.257], [-6.768, -8.475, 10.302], [-1.672, -4.489, 11.096], [-5.079, -4.946, 11.296], [-5.105, -1.76, 11.331], [-1.684, -2.606, 11.4], [-8.51, -8.214, 11.489], [-5.045, -8.477, 11.541], [-8.488, -6.326, 12.347], [-4.997, -6.569, 12.475], [-6.696, -0.34, 12.598], [-5.206, -3.354, 12.696], [-3.298, -1.494, 13.124], [-6.764, -8.27, 13.439], [-7.785, -3.994, 13.58], [-3.259, -7.334, 14.345], [-8.429, -10.06, 14.771], [-1.148, -1.407, 14.971], [-3.127, -4.741, 15.243], [-5.36, -7.888, 16.084], [-6.516, -10.262, 16.665], [-7.631, -6.374, 16.647], [-5.385, -2.71, 15.986], [-1.906, -3.099, 16.96], [-3.175, -9.465, 17.101], [-4.175, -5.815, 17.456], [-5.701, -8.152, 19.185], [-6.686, -4.466, 19.216], [-1.157, -1.228, 19.53], [-2.16, -7.302, 19.666], [-3.315, -3.767, 19.925], [-4.55, -0.634, 19.655], [-3.62, -9.346, 21.858], [-4.806, -6.115, 21.706], [-5.946, -2.607, 21.906], [-7.048, -8.677, 22.375], [-8.1, -5.248, 22.115], [-2.498, -1.796, 22.489]]}, "structure_relaxed_in_r2scan": {"lattice_angstrom": [[-6.769, 0.0, 0.0], [-3.384, -10.154, 0.0], [0.546, 0.116, 40.882]], "species": ["Lu", "Lu", "Lu", "Lu", "Lu", "Lu", "As", "As", "Lu", "Lu", "Lu", "Lu", "Lu", "As", "As", "As", "As", "As", "As", "B", "B", "B", "B", "B", "B", "As", "As", "As", "As", "As", "As", "B", "B", "B", "B", "B", "B", "As", "As", "As", "As", "As", "As", "B", "B", "B", "B", "B", "B", "As", "As", "As", "As", "As", "As", "B", "B", "B", "B", "B", "B", "As", "As", "As", "As", "As", "As", "B", "B", "B", "B", "B", "B", "As", "As", "As", "As", "As", "As", "B", "B", "B", "B", "B", "B", "As", "As", "As", "As", "As", "As", "B", "B", "B", "B", "B", "B", "As", "As", "As", "As", "As", "As", "B", "B", "B", "B", "B", "B", "As", "As", "As", "As", "As", "As", "B", "B", "B", "B", "B", "B", "As", "As", "As", "As", "As", "As", "B", "B", "B", "B", "B", "B", "As", "As", "Lu", "As", "Lu", "Lu", "Lu", "Lu", "As", "As", "As", "As", "Lu", "Lu", "Lu", "Lu", "Lu", "Lu", "Lu", "Lu", "Lu", "Lu", "Lu", "Lu", "Lu", "Lu", "Lu", "Lu", "Lu", "Lu"], "cartesian_positions_angstrom": [[-4.402, -4.097, -16.438], [-3.142, -7.22, -16.332], [-5.499, -0.877, -16.07], [-7.773, -3.584, -15.895], [-5.357, -10.01, -15.706], [-6.335, -6.605, -15.717], [-7.923, -8.703, -15.064], [-3.163, -2.191, -14.736], [-7.237, -1.815, -13.22], [-3.333, -4.62, -13.234], [-3.362, -8.569, -13.107], [-6.723, -5.003, -12.74], [-6.752, -8.585, -12.607], [-4.962, -6.685, -11.476], [-8.55, -6.747, -11.493], [-5.158, -0.222, -11.448], [-5.107, -3.156, -11.414], [-1.63, -0.098, -11.377], [-1.752, -3.305, -11.332], [-6.76, -6.75, -10.274], [-3.406, -0.038, -10.236], [-3.375, -6.763, -10.155], [-6.785, -3.385, -10.172], [-3.428, -3.358, -10.159], [-6.756, -0.001, -10.14], [-6.778, -8.464, -9.04], [-6.774, -5.089, -8.995], [-3.406, -5.065, -8.975], [-3.373, -8.454, -8.971], [-3.397, -1.681, -8.962], [-6.785, -1.694, -8.942], [-5.084, -8.462, -7.805], [-1.701, -5.07, -7.79], [-8.452, -8.45, -7.793], [-5.089, -5.086, -7.781], [-1.706, -1.689, -7.764], [-5.086, -1.688, -7.768], [-8.461, -6.765, -6.59], [-5.088, -6.775, -6.59], [-1.698, -3.386, -6.579], [-5.087, -10.144, -6.585], [-8.46, -10.143, -6.583], [-5.084, -3.388, -6.58], [-6.773, -6.767, -5.386], [-6.774, -3.382, -5.383], [-3.389, -6.773, -5.393], [-3.39, -3.391, -5.383], [-3.388, 0.004, -5.382], [-6.773, 0.01, -5.39], [-6.77, -5.076, -4.188], [-6.77, -1.688, -4.191], [-3.387, -5.081, -4.19], [-3.386, -1.693, -4.19], [-6.772, -8.458, -4.187], [-3.386, -8.459, -4.189], [-5.077, -8.461, -2.992], [-5.077, -5.077, -2.992], [-8.461, -8.461, -2.992], [-8.461, -5.077, -2.992], [-1.692, -1.692, -2.992], [-5.077, -1.692, -2.992], [-5.077, -6.769, -1.795], [-5.077, -3.384, -1.795], [-8.461, -6.769, -1.795], [-1.692, -3.384, -1.795], [-5.077, -10.154, -1.795], [-8.461, -10.154, -1.795], [-6.769, 0.0, -0.598], [-3.384, -6.769, -0.598], [-3.384, 0.0, -0.598], [-6.769, -6.769, -0.598], [-6.769, -3.384, -0.598], [-3.384, -3.384, -0.598], [-3.384, -8.461, 0.598], [-3.384, -5.077, 0.598], [-6.769, -8.461, 0.598], [-6.769, -5.077, 0.598], [-6.769, -1.692, 0.598], [-3.384, -1.692, 0.598], [-5.077, -1.692, 1.795], [-8.461, -8.461, 1.795], [-1.692, -1.692, 1.795], [-5.077, -8.461, 1.795], [-5.077, -5.077, 1.795], [-8.461, -5.077, 1.795], [-5.077, 0.0, 2.992], [-8.461, -6.769, 2.992], [-1.692, 0.0, 2.992], [-5.077, -6.769, 2.992], [-5.077, -3.384, 2.992], [-1.692, -3.384, 2.992], [-3.383, -3.384, 4.19], [-3.383, 0.009, 4.183], [-6.772, -3.383, 4.191], [-6.771, 0.006, 4.183], [-3.382, -6.782, 4.188], [-6.772, -6.779, 4.188], [-3.38, -1.671, 5.371], [-6.775, -8.468, 5.403], [-6.772, -1.672, 5.375], [-3.386, -8.473, 5.404], [-3.382, -5.095, 5.372], [-6.774, -5.091, 5.374], [-5.073, -1.663, 6.548], [-5.078, -5.097, 6.551], [-1.694, -1.668, 6.574], [-8.464, -5.096, 6.573], [-5.082, -8.467, 6.606], [-8.466, -8.481, 6.621], [-5.06, -3.37, 7.666], [-1.688, -3.377, 7.717], [-5.086, -6.773, 7.794], [-8.468, -6.786, 7.809], [-5.091, -10.146, 7.83], [-5.081, -0.03, 7.841], [-6.716, -3.394, 8.823], [-3.408, -3.382, 8.855], [-3.401, -6.755, 9.001], [-6.774, -6.786, 9.011], [-0.024, -0.024, 9.044], [-3.386, -0.03, 9.075], [-6.732, -5.002, 10.054], [-3.386, -4.983, 10.102], [-6.787, -1.825, 10.149], [-3.377, -1.818, 10.194], [-3.413, -8.448, 10.261], [-6.801, -8.474, 10.286], [-1.642, -4.487, 11.125], [-5.076, -4.971, 11.295], [-5.098, -1.741, 11.351], [-1.656, -2.614, 11.403], [-8.539, -8.219, 11.525], [-5.082, -8.516, 11.501], [-8.488, -6.263, 12.411], [-5.038, -6.613, 12.454], [-6.732, -0.358, 12.588], [-5.218, -3.393, 12.688], [-3.329, -1.517, 13.076], [-6.795, -8.318, 13.37], [-7.859, -3.873, 13.624], [-3.286, -7.265, 14.287], [-8.457, -10.135, 14.772], [-1.219, -1.348, 15.03], [-3.141, -4.722, 15.298], [-5.399, -7.834, 16.002], [-6.56, -10.156, 16.682], [-7.645, -6.321, 16.696], [-5.407, -2.77, 16.141], [-1.912, -3.07, 17.042], [-3.236, -9.451, 17.123], [-4.175, -5.864, 17.512], [-5.646, -8.193, 19.376], [-6.618, -4.481, 19.324], [-1.104, -1.268, 19.661], [-2.11, -7.274, 19.768], [-3.285, -3.815, 20.006], [-4.511, -0.614, 19.737], [-3.536, -9.374, 22.065], [-4.731, -6.078, 21.944], [-5.788, -2.576, 22.1], [-6.989, -8.635, 22.598], [-8.031, -5.151, 22.312], [-2.449, -1.752, 22.576]]}}], "notes_on_the_results": {"notes": ["in cell 1 the two interfaces together are rich in the semiconductor's anions, as the search could choose among a face's endings and add atoms; a real contact with fewer to draw on could have another barrier", "in its cell the two crystals have mixed, so the interface isn't abrupt: the barrier there is that of the mixed layer found, and not of the contact's own crystal and face, and the interface energy includes the heat of that reaction, as far as this thin cell and short search let it go", "the search could add or remove atoms at the chemical potentials given, as if from a reservoir, and the interface energy includes what that gained; had the two crystals been their only source, with pure elements left over, the same cells would give −1.72 J/m², or less if those elements reacted in turn"]}, "run_times": ["structure search with the learned potential PET-MAD (163 atoms): 747 s on 16 vCPUs (AMD EPYC).", "r²SCAN relaxation in our DFT code (163 atoms): 1,634 s on 16 vCPUs (AMD EPYC).", "r²SCAN single point in our DFT code (163 atoms): 1,138 s on 16 vCPUs (AMD EPYC)."]}